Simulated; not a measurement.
{"formula": "TaCl3", "space_group": "C2/m", "property": "relaxed structure and ground state", "method": {"name": "vdW-DF3-opt2", "program": "VASP 6.6.1", "in_general": "The crystal is relaxed with density functional theory in VASP, a plane-wave PAW code, using vdW-DF3-opt2, a nonlocal van der Waals functional, with spin. DFT starts from a learned potential's guess (PET-MAD or PET-OMat) where that lies near the starting structure, and from the starting structure too where the guess goes far. A few collinear magnetic orders are tried wherever a moment survives, and the relaxation keeps the starting symmetry unless such an order lowers it. All this is at 0 K, for perfectly ordered crystals, without zero-point energy, spin–orbit coupling or a Hubbard U. VASP gives the energies, forces and stresses, and our own optimiser moves the atoms and the cell, with the stress corrected for the finite cutoff.", "caveats": ["We have no measured structure of TaCl₃. This layered one is hypothetical, and may not be the solid that was measured."]}, "structure": {"cell": {"a": 6.123, "b": 9.79, "c": 6.319, "beta": 106.4}, "sites": [["Ta", "4g", 0, 0.1347, 0], ["Cl", "4i", 0.2602, 0, 0.2793], ["Cl", "8j", 0.2369, 0.3324, 0.2244]], "relaxed_in": "vdW-DF3-opt2", "starting_structure": "a calculated one from the Alexandria database", "before_relaxation": {"space_group": "C2/m", "cell": {"a": 6.27, "b": 9.908, "c": 7.111, "beta": 105.27}, "sites": [["Ta", "4g", 0, 0.1333, 0], ["Cl", "4i", 0.2424, 0, 0.2536], ["Cl", "8j", 0.2338, 0.3306, 0.1957]]}}, "values": {"volume_Å3_per_atom": 22.71, "density_g_per_cm3": 5.25, "formation_energy_eV_per_atom": -1.383, "band_gap_eV": 0.19, "least_direct_gap_eV": 0.29, "magnetic_order": "none"}, "notes_on_the_results": {"notes": ["Relaxed TaCl₃: space group C2/m, 8 atoms in the primitive cell, 22.71 Å³ per atom, 5.25 g/cm³", "Neighbours: Ta has 6 Cl (2 at 2.41, 2 at 2.45 and 2 at 2.59 Å) and 1 Ta at 2.64 Å [TaCl₆ octahedron, angles 82 to 114°]. Cl1 has 2 Ta at 2.41 Å (66° apart). Cl2 has 2 Ta at 2.45 and 2.59 Å (98° apart).", "The strongest bonds, judged by their lengths, form layers, and the shortest contact between those is Cl–Cl at 3.43 Å.", "DFT ends in this structure both from the starting structure and from a learned potential's guess.", "Formation energy: −1.383 eV per atom, from bcc Ta (space group Im-3m) and Cl₂ molecules.", "Magnetism: no moments. No lower state came from starting with parallel or opposed spins.", "Band gap (vdW-DF3-opt2): 0.19 eV, indirect, from the zone-boundary point k = (0, 1, 0) to a point near k = (0.74, 0, −0.36). The least direct gap is 0.29 eV, at the zone-boundary point k = (0, 1, 0). Here k is in the reciprocal axes of the conventional cell."]}, "run_times": {"this_calculation": ["The learned potential PET-MAD, first guess at the structure, which DFT may not use (8 atoms): 10 s on 4 vCPUs (AMD EPYC).", "VASP, vdW-DF3-opt2 single point, 6 runs (8 atoms): from 27 s (60 k-points, light settings) to 96 s (60 k-points, spin-polarised, light settings) on 16 vCPUs, summing to 5.5 min.", "The learned potential PET-OMat, finite-difference Hessian to precondition DFT's relaxation, 4 runs (8 atoms): 9 to 10 s each on 4 vCPUs (AMD EPYC), summing to 39 s.", "VASP, vdW-DF3-opt2 relaxation, 4 runs (8 atoms): from 76 s (24 k-points, 3 steps) to 3.9 min (60 k-points, 6 steps) on 16 vCPUs, summing to 11 min.", "VASP, vdW-DF3-opt2 single point with band energies (8 atoms, 5×5×5 k-mesh, bands at 243 k-points): 2.2 min on 16 vCPUs (Intel Xeon).", "Together these used 5.1 vCPU-hours."]}}